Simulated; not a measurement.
{"formula": "RbCoSbF6", "space_group": "P3", "property": "Bader charges", "method": {"name": "r²SCAN+U (U = 2.3 eV on Co), with Bader's analysis of the density", "program": "our DFT code", "known_error": "In our tests on over 100 crystals, our DFT code's and VASP's mean charges of an element differed by 0.01 e in the median, and by about 0.3 e at most, in perchlorates, where our DFT code's match a calculation with all the electrons."}, "notes": ["A Bader charge is not an oxidation state: in a salt it's usually smaller, and in an alloy it also counts how the atoms share the space.", "Our own script averages the atoms' charges, and gives any maximum of the density on a bond between two like atoms of a non-metal or metalloid to those atoms.", "The values leave out spin–orbit coupling.", "The remaining notes are on the crystal's structure and ground state.", "In our tests on five chlorides and bromides, the gap in r²SCAN with a U was up to 1.5 eV too narrow. We have tested no fluoride, whose gap may be several eV too narrow.", "r²SCAN+U can choose the wrong magnetic order, or give one to a crystal that really has none."], "caution": "The crystal's structure or ground state is in some doubt; see the notes after the results.", "values": {"mean_charges_e": {"Rb": 0.93, "Co": 1.53, "Sb": 2.24, "F": -0.78}, "mean_basin_volumes_Å3": {"Rb": 26.4, "Co": 9.9, "Sb": 19.4, "F": 15.8}}, "structure": {"cell": {"a": 5.767, "c": 5.347}, "sites": [["Rb", "1a", 0, 0, 0], ["Co", "1b", "1/3", "2/3", 0.4304], ["Sb", "1c", "2/3", "1/3", 0.499], ["F", "3d", 0.0619, 0.3383, 0.6051], ["F", "3d", 0.443, 0.4072, 0.2432]], "relaxed_in": "r²SCAN+U (U = 2.3 eV on Co)", "starting_structure": "a calculated one from the Alexandria database"}, "ground_state": {"method": "r²SCAN+U", "program": "our DFT code", "energy_above_hull_meV_per_atom": 87, "magnetic_order": "ferromagnetic", "kind_of_order_is_decided_in_this_method": false}, "notes_on_the_results": {"notes": ["The basins leave out 2% of the cell, where the density is under 0.001 electrons per bohr³.", "The remaining notes are on the crystal's structure and ground state.", "The magnetic order is undecided, since the lowest states are too close to rank with confidence.", "The gap depends on the order: in r²SCAN+U and on the same k-points, another state, with opposed spins and no net moment, has a gap that is 0.13 eV wider."]}, "run_times": {"this_property": ["Our DFT code, r²SCAN+U single point with Bader charges (9 atoms, 324 k-points, spin-polarised): 40 s on 16 vCPUs (Intel Xeon)."]}}